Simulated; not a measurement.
{"formula": "SrYIrO6", "space_group": "P-31c", "property": "a calculation that gave no result", "of": {"calculation": "magnetocrystalline anisotropy", "settings": {"functional": "r2SCAN", "self-consistent": false}}, "method": {"name": "magnetocrystalline anisotropy, for the crystal as relaxed in r²SCAN", "program": "dft"}, "notes": ["The remaining notes are on the crystal's structure and ground state.", "Without a U, r²SCAN can turn an insulating oxide or halide with moments into a metal.", "The magnetic orders were compared without spin–orbit coupling, which is strong on Ir, and can change which is lowest.", "r²SCAN can give a metal moments that are too large, or that the real one lacks, and can choose the wrong order."], "caution": "The crystal's structure or ground state is in some doubt; see the notes after the results.", "structure": {"cell": {"a": 5.551, "c": 10.167}, "sites": [["Sr", "2b", 0, 0, 0], ["Y", "2c", "1/3", "2/3", 0.25], ["Ir", "2d", "2/3", "1/3", 0.25], ["O", "12i", 0.0463, 0.3907, 0.644]], "relaxed_in": "r²SCAN", "starting_structure": "a calculated one from the Alexandria database"}, "ground_state": {"method": "r²SCAN", "program": "dft", "energy_above_hull_meV_per_atom": 116, "magnetic_order": "ferromagnetic"}, "notes_on_the_results": {"notes": ["The anisotropy is not settled, since the spins' response to spin–orbit coupling could not be solved.", "The remaining notes are on the crystal's structure and ground state.", "The Ir ions lie on a symmetry axis and, by a rough count from the net moment, may have their d level partly filled. Uniform strains that split it led to no clearly lower state, but no run started from a Jahn–Teller distortion that alternates from ion to ion. So r²SCAN could have missed a gap that needs such a distortion, or an order of the orbitals or charges."]}, "run_times": {"this_calculation": ["r²SCAN single point with force-theorem magnetic anisotropy, stopped by an error (18 atoms, 196 k-points, spin-polarised): 43 s on 16 vCPUs (AMD EPYC)."]}}